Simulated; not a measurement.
{"formula": "FePt4Au", "space_group": "P4/mmm", "property": "Bader charges", "method": {"name": "r²SCAN, with Bader's analysis of the density", "program": "our DFT code", "known_error": "In our tests on over 100 crystals, our DFT code's and VASP's mean charges of an element differed by 0.01 e in the median, and by about 0.3 e at most, in perchlorates, where our DFT code's match a calculation with all the electrons."}, "notes": ["Sites are numbered by element in the order of the structure's list, and are given only where an element's atoms differ by 0.05 e or more.", "A Bader charge is not an oxidation state: in a salt it's usually smaller, and in an alloy it also counts how the atoms share the space.", "Our own script averages the atoms' charges, and gives any maximum of the density on a bond between two like atoms of a non-metal or metalloid to those atoms.", "Electrons between the atoms, as in an electride, count as an atom's unless the density has a maximum there.", "The values leave out spin–orbit coupling.", "The remaining notes are on the crystal's structure and ground state.", "r²SCAN puts the magnetic metals Cr, Fe and Co too low in energy beside many of their compounds, so one that has been made can seem unstable, most of all where that element is among its competing phases.", "r²SCAN can give a metal moments that are too large, or that the real one lacks, and can choose the wrong order."], "caution": "The crystal's structure or ground state is in some doubt; see the notes after the results.", "structure": {"cell": {"a": 2.764, "c": 11.933}, "sites": [["Fe", "1a", 0, 0, 0], ["Pt", "2g", 0, 0, 0.3221], ["Pt", "2h", 0.5, 0.5, 0.1504], ["Au", "1d", 0.5, 0.5, 0.5]], "relaxed_in": "r²SCAN", "starting_structure": "a calculated one from the Alexandria database"}, "values": {"mean_charges_e": {"Fe": 0.87, "Pt": -0.23, "Au": 0.05}, "charges_of_unlike_sites_e": {"Pt1": -0.07, "Pt2": -0.39}, "mean_basin_volumes_Å3": {"Fe": 9.7, "Pt": 16.4, "Au": 16.0}}, "ground_state": {"method": "r²SCAN", "program": "our DFT code", "energy_above_hull_meV_per_atom": 85, "magnetic_order": "ferromagnetic", "kind_of_order_is_decided_in_this_method": false}, "notes_on_the_results": {"notes": ["The remaining notes are on the crystal's structure and ground state.", "The magnetic order is undecided, since the lowest states are too close to rank with confidence."]}, "run_times": {"this_property": ["Our DFT code, r²SCAN single point with Bader charges (6 atoms, 1,296 k-points, spin-polarised): 2.2 min on 4 vCPUs (Intel Xeon)."]}}